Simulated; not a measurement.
{"formula": "MgRhIn3", "space_group": "Cmcm", "property": "optical response and colour of a metal", "method": {"name": "r²SCAN", "program": "dft", "known_error": "In our tests on 21 metals, its reflectance near 633 nm missed the measured one by 4 percentage points in the median, but by 19 to 28 in copper, TiN and AuAl₂, and in an earlier test by 38 in VN."}, "notes": ["The spectrum is that of independent particles, without local fields or spin–orbit coupling. The free electrons' damping isn't calculated, but taken as 0.1 eV. The transitions between bands are smeared by 0.1 eV, and their lifetimes, which would smooth peaks and dips, are left out.", "A reflectance is a flat surface's at normal incidence, and the colour is that of its mirror reflection in daylight. They and ε are means over polarisations. The film is free-standing and has that mean ε, and the sunlight is AM1.5G. The sphere is far smaller than the wavelength, and a value for a range is a mean over photon energy.", "The lowest plasmon is taken as the first energy at which ε₁ rises through zero with an ε₂ under 2, or under 5 if that zero is sharp. The strongest peak of energy loss can lie far higher. Over 8 eV ε₁ often grazes zero, so the plasmon can be many eV wide, and another zero could have counted. Its energy hasn't been tested against measurement."], "structure": {"cell": {"a": 4.228, "b": 9.067, "c": 11.01}, "sites": [["Mg", "4a", 0, 0, 0], ["Rh", "4c", 0, 0.0685, 0.25], ["In", "4c", 0, 0.3769, 0.25], ["In", "8f", 0, 0.3111, 0.609]], "relaxed_in": "r²SCAN", "starting_structure": "a calculated one from the Alexandria database"}, "values": {"unscreened_plasma_energy_of_free_electrons_eV": 5.47, "least_unscreened_plasma_energy_over_polarisations_eV": 4.9, "polarisation_of_plasmon_and_onset": "along a", "lowest_plasmon_eV": 12.51, "interband_onset_eV": null, "reflectance_percent": {"450 nm": 63, "550 nm": 64, "633 nm": 67, "650 nm": 68}, "permittivity_at_633_nm": {"ε1": -12, "ε2": 21}, "interband_ε2": {"0.5 eV": 74, "0.75 eV": 60, "1 eV": 48, "1.25 eV": 37, "1.5 eV": 31, "2 eV": 20, "3 eV": 13, "5 eV": 4.9}, "plasmonic_quality_−ε1/ε2_at_633_nm": 0.56, "colour_CIELAB": {"L*": 84, "a*": 2, "b*": 1, "C*": 2}, "sunlight_absorbed_by_an_opaque_piece_percent": 30, "daylight_through_a_10_nm_film_percent": 21, "width_of_hyperbolic_range_eV": 0.0, "absorption_of_a_small_sphere_in_water_um2_per_um3": {"400 to 700 nm": 14, "700 to 1350 nm": 3.5}, "mean_interband_ε2_from_800_to_2500_nm": 49}, "ground_state": {"method": "r²SCAN", "program": "dft", "energy_above_hull_meV_per_atom": 126, "magnetic_order": "none"}, "notes_on_the_results": {"notes": ["The free electrons' plasma energy is 5.47 eV (6.4 along a, 5.0 along b and 4.9 along c). The plasmon is given for light polarised along a, where the crystal conducts best. With the transitions between bands, the lowest plasmon lies at 12.51 eV, where that polarisation's ε₁ rises through zero and ε₂, with the free electrons' part, is 0.56.", "For light polarised along a, the ε₂ of the transitions between bands is already over 1 at 0.3 eV, the lowest energy that is looked at, so no onset is given. A clear window, in which it stays under 1 just above the plasmon, is looked for only where the plasmon lies under 5 eV.", "At 633 nm, depending on the polarisation, it reflects 69% along a, 64% along b and 69% along c, a contrast of 5 points.", "The absorption of a small sphere of it in water has no strong, clear peak between 0.5 and 5 eV, but rises to 103 μm² per μm³ by 5 eV. The sphere's plasmon needs ε₁ near −3.5 and a small ε₂."]}, "run_times": {"this_property": ["r²SCAN single point with independent-particle optics (10 atoms, 324 k-points, 139 bands, k·p interpolation between the k-points): 4.0 min on 4 vCPUs (Intel Xeon)."]}}